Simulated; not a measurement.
{"formula": "Ti4Ir2In5", "space_group": "P2/m", "property": "Bader charges", "method": {"name": "r²SCAN, with Bader's analysis of the density", "program": "our DFT code", "known_error": "In our tests on over 100 crystals, our DFT code's and VASP's mean charges of an element differed by 0.01 e in the median, and by about 0.3 e at most, in perchlorates, where our DFT code's match a calculation with all the electrons."}, "notes": ["Sites are numbered by element in the order of the structure's list, and are given only where an element's atoms differ by 0.05 e or more.", "A Bader charge is not an oxidation state: in a salt it's usually smaller, and in an alloy it also counts how the atoms share the space.", "Our own script averages the atoms' charges, and gives any maximum of the density on a bond between two like atoms of a non-metal or metalloid to those atoms.", "Electrons between the atoms, as in an electride, count as an atom's unless the density has a maximum there.", "The values leave out spin–orbit coupling."], "caution": "The crystal's structure or ground state is in some doubt; see the notes after the results.", "values": {"mean_charges_e": {"Ti": 1.31, "Ir": -1.68, "In": -0.37}, "charges_of_unlike_sites_e": {"Ti1": 1.37, "Ti2": 1.24, "In1": -0.47, "In2": -0.34, "In3": -0.36}, "mean_basin_volumes_Å3": {"Ti": 11.3, "Ir": 22.2, "In": 23.5}}, "structure": {"cell": {"a": 7.462, "b": 3.025, "c": 9.202, "beta": 93.66}, "sites": [["Ti", "2m", 0.2964, 0, 0.5719], ["Ti", "2m", 0.302, 0, 0.1471], ["Ir", "2n", 0.4133, 0.5, 0.3624], ["In", "1b", 0, 0.5, 0], ["In", "2n", 0.0296, 0.5, 0.3335], ["In", "2n", 0.3513, 0.5, 0.8663]], "relaxed_in": "r²SCAN", "starting_structure": "a calculated one from the Alexandria database"}, "ground_state": {"method": "r²SCAN", "program": "our DFT code", "energy_above_hull_meV_per_atom": 33, "magnetic_order": "antiferromagnetic", "kind_of_order_is_decided_in_this_method": false}, "notes_on_the_results": {"notes": ["The remaining notes are on the crystal's structure and ground state.", "The magnetic order is undecided, since the lowest states are too close to rank with confidence. Only some starts reach its moments, and DFT often gives such a metal moments that the real one lacks, so this one's may not be real."]}, "run_times": {"this_property": ["Our DFT code, r²SCAN single point with Bader charges (22 atoms, 220 k-points, spin-polarised): 4.3 min on 16 vCPUs (AMD EPYC)."]}}